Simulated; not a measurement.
{"material": "amorphous Hf₀.₈Sc₀.₂O₁.₉ on GaN", "family": "amorphous insulators on GaN and silicon carbide", "design": {"channel": "GaN", "host": "Hf", "guest": "Sc", "share": 0.2, "nitrogen": 0}, "what": "one periodic stack of amorphous Hf₀.₈Sc₀.₂O₁.₉ and GaN(0001), with two interfaces", "formula": "Ga120Hf32Sc8H18N120O85", "method": "Quenched from the melt with the learned potential PET-MAD, and partly relaxed in r²SCAN with the channel's inner planes held. The barriers use this stack's line-up, HSE06 edges for the channel, and dielectric-dependent PBE0 edges for the vibrating glass. The channel is two mirrored halves, whose backs are capped with hydrogen and face each other across a gap.", "check_against_measurements": {"summary": "Barriers for holes were compared with 18 photoemission values from three groups, mostly of simple oxides on GaN. A change of insulator within one group's values was 0.63 eV off, against 1.03 eV for predicting no change, but among the metal oxides alone it was hardly better than predicting no change. Barriers for electrons failed the same check (1.6 eV off, no better than no change), and oxynitrides, the interface's own dipole and the other properties are unchecked.", "properties": {"barrier for holes": {"bar": "missed, with an error in a change of 0.63 eV, where 0.5 was allowed and predicting no change gives 1.03", "least_change_taken_as_resolved": "0.65 eV"}}, "failed": {"barrier for electrons": "an error in a change of 1.63 eV, against a bar of 0.50 and 1.60 for predicting no change"}}, "known_limit": "Against 12 measured cases on GaN and SiC, ten of this method's conduction edges were within about 0.8 eV, as often high as low. MgO's was about 3 eV too low, and that of an oxide of Al and Ti 1.5 eV too high. So a change in the barrier for electrons between insulators was no better than predicting none.", "caveats": ["By our own rule, a cell is partly crystallised if its cations' strongest Bragg peak is over half a perfect crystal's. Glassy ones have 0.15 to 0.4 of it, and some lie between.", "The hybrid's gaps of these glasses can miss those of real films by about 2 eV either way. Silica's is 9.9 eV against a measured 8.9 (Afanas'ev and Stesmans, 2000), and MgO's barriers on GaN are 2.3 eV for holes and 0.1 for electrons, against a measured 1.2 and 2.8 (Supardan and colleagues, 2019)."], "against_photoemission": "This very pair wasn't compared. In the check's HfO₂ on GaN, the barrier for holes is 0.31 eV above the median of 2 series of measurements (whose values span 1.3 eV). This design may miss by another amount.", "quench_ps": 13.8, "partly_crystallised": false, "strongest_bragg_peak_of_the_cations": 0.322, "barriers_ev": {"electrons": 1.924, "holes": 1.157}, "r2scan_gap_at_one_k_point_ev": 2.417, "largest_force_left_ev_angstrom": 0.116, "structure_from_learned_potential": {"lattice_angstrom": [[9.567, 5.524, 0.0], [-9.567, 5.524, 0.0], [0.0, 0.0, 46.838]], "sites_fractional": [["Ga", 0.0001, 0.4974, 0.5974], ["Ga", 0.1642, 0.8283, 0.598], ["Ga", 0.9982, 0.9976, 0.5981], ["Ga", 0.1662, 0.3294, 0.597], ["Ga", 0.3336, 0.6653, 0.598], ["Ga", 0.33, 0.1603, 0.5975], ["Ga", 0.4959, 0.4913, 0.601], ["Ga", 0.6648, 0.8329, 0.6011], ["Ga", 0.4979, 0.9956, 0.6004], ["Ga", 0.664, 0.3288, 0.5979], ["Ga", 0.8282, 0.659, 0.6005], ["Ga", 0.8279, 0.1615, 0.599], ["N", 0.1673, 0.664, 0.5842], ["N", 0.3324, 0.9949, 0.5852], ["N", 0.1648, 0.1631, 0.5842], ["N", 0.3352, 0.4983, 0.5852], ["N", 0.5, 0.8319, 0.5857], ["N", 0.4973, 0.3289, 0.5849], ["N", 0.6625, 0.6627, 0.5879], ["N", 0.8292, 0.996, 0.585], ["N", 0.662, 0.1617, 0.5851], ["N", 0.8318, 0.4965, 0.5852], ["N", 0.9942, 0.8267, 0.5859], ["N", 0.9969, 0.3278, 0.5855], ["Ga", 0.1672, 0.6666, 0.5431], ["Ga", 0.3339, 0.9993, 0.5436], ["Ga", 0.1664, 0.166, 0.543], ["Ga", 0.3345, 0.5002, 0.5436], ["Ga", 0.5007, 0.8338, 0.544], ["Ga", 0.4997, 0.3333, 0.5435], ["Ga", 0.666, 0.6664, 0.5448], ["Ga", 0.8322, 0.9992, 0.5437], ["Ga", 0.6658, 0.1657, 0.5436], ["Ga", 0.8331, 0.4999, 0.5435], ["Ga", 0.9989, 0.8321, 0.5439], ["Ga", 0.9992, 0.3322, 0.5435], ["N", 0.0, 0.5, 0.5299], ["N", 0.1667, 0.8333, 0.5299], ["N", 0.0, 0.0, 0.5299], ["N", 0.1667, 0.3333, 0.5299], ["N", 0.3333, 0.6667, 0.5299], ["N", 0.3333, 0.1667, 0.5299], ["N", 0.5, 0.5, 0.5299], ["N", 0.6667, 0.8333, 0.5299], ["N", 0.5, 0.0, 0.5299], ["N", 0.6667, 0.3333, 0.5299], ["N", 0.8333, 0.6667, 0.5299], ["N", 0.8333, 0.1667, 0.5299], ["Ga", 0.0, 0.5, 0.4881], ["Ga", 0.1667, 0.8333, 0.4881], ["Ga", 0.0, 0.0, 0.4881], ["Ga", 0.1667, 0.3333, 0.4881], ["Ga", 0.3333, 0.6667, 0.4881], ["Ga", 0.3333, 0.1667, 0.4881], ["Ga", 0.5, 0.5, 0.4881], ["Ga", 0.6667, 0.8333, 0.4881], ["Ga", 0.5, 0.0, 0.4881], ["Ga", 0.6667, 0.3333, 0.4881], ["Ga", 0.8333, 0.6667, 0.4881], ["Ga", 0.8333, 0.1667, 0.4881], ["N", 0.1667, 0.6667, 0.4745], ["N", 0.3333, 1.0, 0.4745], ["N", 0.1667, 0.1667, 0.4745], ["N", 0.3333, 0.5, 0.4745], ["N", 0.5, 0.8333, 0.4745], ["N", 0.5, 0.3333, 0.4745], ["N", 0.6667, 0.6667, 0.4745], ["N", 0.8333, 1.0, 0.4745], ["N", 0.6667, 0.1667, 0.4745], ["N", 0.8333, 0.5, 0.4745], ["N", 0.0, 0.8333, 0.4745], ["N", 1.0, 0.3333, 0.4745], ["Ga", 0.1667, 0.6667, 0.4327], ["Ga", 0.3333, 1.0, 0.4327], ["Ga", 0.1667, 0.1667, 0.4327], ["Ga", 0.3333, 0.5, 0.4327], ["Ga", 0.5, 0.8333, 0.4327], ["Ga", 0.5, 0.3333, 0.4327], ["Ga", 0.6667, 0.6667, 0.4327], ["Ga", 0.8333, 1.0, 0.4327], ["Ga", 0.6667, 0.1667, 0.4327], ["Ga", 0.8333, 0.5, 0.4327], ["Ga", 0.0, 0.8333, 0.4327], ["Ga", 1.0, 0.3333, 0.4327], ["N", 0.0, 0.5, 0.419], ["N", 0.1667, 0.8333, 0.419], ["N", 0.0, 0.0, 0.419], ["N", 0.1667, 0.3333, 0.419], ["N", 0.3333, 0.6667, 0.419], ["N", 0.3333, 0.1667, 0.419], ["N", 0.5, 0.5, 0.419], ["N", 0.6667, 0.8333, 0.419], ["N", 0.5, 0.0, 0.419], ["N", 0.6667, 0.3333, 0.419], ["N", 0.8333, 0.6667, 0.419], ["N", 0.8333, 0.1667, 0.419], ["Ga", 0.0, 0.5, 0.3772], ["Ga", 0.1667, 0.8333, 0.3772], ["Ga", 0.0, 0.0, 0.3772], ["Ga", 0.1667, 0.3333, 0.3772], ["Ga", 0.3333, 0.6667, 0.3772], ["Ga", 0.3333, 0.1667, 0.3772], ["Ga", 0.5, 0.5, 0.3772], ["Ga", 0.6667, 0.8333, 0.3772], ["Ga", 0.5, 0.0, 0.3772], ["Ga", 0.6667, 0.3333, 0.3772], ["Ga", 0.8333, 0.6667, 0.3772], ["Ga", 0.8333, 0.1667, 0.3772], ["N", 0.1667, 0.6667, 0.3636], ["N", 0.3333, 1.0, 0.3636], ["N", 0.1667, 0.1667, 0.3636], ["N", 0.3333, 0.5, 0.3636], ["N", 0.5, 0.8333, 0.3636], ["N", 0.5, 0.3333, 0.3636], ["N", 0.6667, 0.6667, 0.3636], ["N", 0.8333, 1.0, 0.3636], ["N", 0.6667, 0.1667, 0.3636], ["N", 0.8333, 0.5, 0.3636], ["N", 0.0, 0.8333, 0.3636], ["N", 1.0, 0.3333, 0.3636], ["H", 0.3333, 1.0, 0.3418], ["H", 0.1667, 0.1667, 0.3418], ["H", 0.3333, 0.5, 0.3418], ["H", 0.5, 0.8333, 0.3418], ["H", 0.6667, 0.6667, 0.3418], ["H", 0.6667, 0.1667, 0.3418], ["H", 0.8333, 0.5, 0.3418], ["H", 0.0, 0.8333, 0.3418], ["H", 1.0, 0.3333, 0.3418], ["Ga", 0.9996, 0.4978, 0.9982], ["Ga", 0.1669, 0.8316, 0.9994], ["Ga", 0.9987, 0.001, 0.9992], ["Ga", 0.1675, 0.3324, 0.0069], ["Ga", 0.3352, 0.6686, 0.9992], ["Ga", 0.3339, 0.1676, 0.9996], ["Ga", 0.5028, 0.5006, 0.0003], ["Ga", 0.6661, 0.8337, 0.9993], ["Ga", 0.4975, 0.001, 0.9993], ["Ga", 0.6658, 0.3317, 0.9994], ["Ga", 0.835, 0.6669, 0.999], ["Ga", 0.8288, 0.1624, 0.0023], ["N", 0.1644, 0.6621, 0.0132], ["N", 0.3301, 0.9991, 0.0136], ["N", 0.1671, 0.1655, 0.014], ["N", 0.3345, 0.5008, 0.0134], ["N", 0.5003, 0.8356, 0.0136], ["N", 0.5014, 0.3332, 0.0139], ["N", 0.6699, 0.6689, 0.0135], ["N", 0.8335, 0.9996, 0.0147], ["N", 0.6635, 0.166, 0.014], ["N", 0.8337, 0.4979, 0.0128], ["N", 0.0006, 0.8344, 0.0126], ["N", 0.9994, 0.3328, 0.0134], ["Ga", 0.1663, 0.666, 0.0549], ["Ga", 0.333, 0.9995, 0.0551], ["Ga", 0.1668, 0.1645, 0.0561], ["Ga", 0.3355, 0.5022, 0.056], ["Ga", 0.5007, 0.8344, 0.055], ["Ga", 0.5005, 0.3332, 0.0553], ["Ga", 0.668, 0.6678, 0.0551], ["Ga", 0.8332, 0.9992, 0.0556], ["Ga", 0.6651, 0.1663, 0.0555], ["Ga", 0.8332, 0.4997, 0.0548], ["Ga", 0.0001, 0.8332, 0.0548], ["Ga", 0.9986, 0.3339, 0.0561], ["N", 0.0, 0.5, 0.0691], ["N", 0.1667, 0.8333, 0.0691], ["N", 0.0, 0.0, 0.0691], ["N", 0.1667, 0.3333, 0.0691], ["N", 0.3333, 0.6667, 0.0691], ["N", 0.3333, 0.1667, 0.0691], ["N", 0.5, 0.5, 0.0691], ["N", 0.6667, 0.8333, 0.0691], ["N", 0.5, 0.0, 0.0691], ["N", 0.6667, 0.3333, 0.0691], ["N", 0.8333, 0.6667, 0.0691], ["N", 0.8333, 0.1667, 0.0691], ["Ga", 0.0, 0.5, 0.1109], ["Ga", 0.1667, 0.8333, 0.1109], ["Ga", 0.0, 0.0, 0.1109], ["Ga", 0.1667, 0.3333, 0.1109], ["Ga", 0.3333, 0.6667, 0.1109], ["Ga", 0.3333, 0.1667, 0.1109], ["Ga", 0.5, 0.5, 0.1109], ["Ga", 0.6667, 0.8333, 0.1109], ["Ga", 0.5, 0.0, 0.1109], ["Ga", 0.6667, 0.3333, 0.1109], ["Ga", 0.8333, 0.6667, 0.1109], ["Ga", 0.8333, 0.1667, 0.1109], ["N", 0.1667, 0.6667, 0.1246], ["N", 0.3333, 1.0, 0.1246], ["N", 0.1667, 0.1667, 0.1246], ["N", 0.3333, 0.5, 0.1246], ["N", 0.5, 0.8333, 0.1246], ["N", 0.5, 0.3333, 0.1246], ["N", 0.6667, 0.6667, 0.1246], ["N", 0.8333, 1.0, 0.1246], ["N", 0.6667, 0.1667, 0.1246], ["N", 0.8333, 0.5, 0.1246], ["N", 0.0, 0.8333, 0.1246], ["N", 1.0, 0.3333, 0.1246], ["Ga", 0.1667, 0.6667, 0.1664], ["Ga", 0.3333, 1.0, 0.1664], ["Ga", 0.1667, 0.1667, 0.1664], ["Ga", 0.3333, 0.5, 0.1664], ["Ga", 0.5, 0.8333, 0.1664], ["Ga", 0.5, 0.3333, 0.1664], ["Ga", 0.6667, 0.6667, 0.1664], ["Ga", 0.8333, 1.0, 0.1664], ["Ga", 0.6667, 0.1667, 0.1664], ["Ga", 0.8333, 0.5, 0.1664], ["Ga", 0.0, 0.8333, 0.1664], ["Ga", 1.0, 0.3333, 0.1664], ["N", 0.0, 0.5, 0.18], ["N", 0.1667, 0.8333, 0.18], ["N", 0.0, 0.0, 0.18], ["N", 0.1667, 0.3333, 0.18], ["N", 0.3333, 0.6667, 0.18], ["N", 0.3333, 0.1667, 0.18], ["N", 0.5, 0.5, 0.18], ["N", 0.6667, 0.8333, 0.18], ["N", 0.5, 0.0, 0.18], ["N", 0.6667, 0.3333, 0.18], ["N", 0.8333, 0.6667, 0.18], ["N", 0.8333, 0.1667, 0.18], ["Ga", 0.0, 0.5, 0.2218], ["Ga", 0.1667, 0.8333, 0.2218], ["Ga", 0.0, 0.0, 0.2218], ["Ga", 0.1667, 0.3333, 0.2218], ["Ga", 0.3333, 0.6667, 0.2218], ["Ga", 0.3333, 0.1667, 0.2218], ["Ga", 0.5, 0.5, 0.2218], ["Ga", 0.6667, 0.8333, 0.2218], ["Ga", 0.5, 0.0, 0.2218], ["Ga", 0.6667, 0.3333, 0.2218], ["Ga", 0.8333, 0.6667, 0.2218], ["Ga", 0.8333, 0.1667, 0.2218], ["N", 0.1667, 0.6667, 0.2355], ["N", 0.3333, 1.0, 0.2355], ["N", 0.1667, 0.1667, 0.2355], ["N", 0.3333, 0.5, 0.2355], ["N", 0.5, 0.8333, 0.2355], ["N", 0.5, 0.3333, 0.2355], ["N", 0.6667, 0.6667, 0.2355], ["N", 0.8333, 1.0, 0.2355], ["N", 0.6667, 0.1667, 0.2355], ["N", 0.8333, 0.5, 0.2355], ["N", 0.0, 0.8333, 0.2355], ["N", 1.0, 0.3333, 0.2355], ["H", 0.3333, 1.0, 0.2572], ["H", 0.1667, 0.1667, 0.2572], ["H", 0.3333, 0.5, 0.2572], ["H", 0.5, 0.8333, 0.2572], ["H", 0.6667, 0.6667, 0.2572], ["H", 0.6667, 0.1667, 0.2572], ["H", 0.8333, 0.5, 0.2572], ["H", 0.0, 0.8333, 0.2572], ["H", 1.0, 0.3333, 0.2572], ["O", 0.8315, 0.3929, 0.8468], ["Hf", 0.3679, 0.8318, 0.9362], ["Sc", 0.2944, 0.9783, 0.6643], ["O", 0.8163, 0.5413, 0.7709], ["Hf", 0.8399, 0.7686, 0.8806], ["O", 0.178, 0.0182, 0.8601], ["O", 0.9533, 0.1858, 0.6816], ["O", 0.0224, 0.0322, 0.7935], ["O", 0.4679, 0.3908, 0.6928], ["O", 0.1569, 0.8204, 0.6371], ["O", 0.4093, 0.3485, 0.7829], ["O", 0.6411, 0.431, 0.8127], ["O", 0.8203, 0.1672, 0.9629], ["Hf", 0.8315, 0.8872, 0.7778], ["Hf", 0.1912, 0.8718, 0.8813], ["O", 0.695, 0.0522, 0.8534], ["Hf", 0.3056, 0.2879, 0.6622], ["O", 0.6576, 0.2047, 0.9055], ["Hf", 0.701, 0.3854, 0.8768], ["Sc", 0.6158, 0.0195, 0.8116], ["O", 0.4696, 0.8234, 0.8144], ["Hf", 0.0171, 0.6592, 0.935], ["O", 0.3449, 0.1861, 0.9611], ["O", 0.3122, 0.6503, 0.7441], ["O", 0.2361, 0.1159, 0.6917], ["O", 0.0353, 0.5662, 0.7424], ["O", 0.8433, 0.4804, 0.9117], ["Hf", 0.4499, 0.2604, 0.8229], ["O", 0.2128, 0.8528, 0.7972], ["O", 0.9241, 0.7608, 0.8036], ["Hf", 0.0894, 0.9351, 0.8231], ["Hf", 0.673, 0.0416, 0.7389], ["Hf", 0.031, 0.2542, 0.7186], ["O", 0.1065, 0.8241, 0.6909], ["O", 0.1901, 0.8553, 0.7422], ["O", 0.8853, 0.1846, 0.9095], ["O", 0.4916, 0.9887, 0.6408], ["O", 0.7291, 0.342, 0.6899], ["O", 0.5122, 0.1194, 0.8003], ["Hf", 0.4755, 0.7234, 0.7758], ["Hf", 0.0881, 0.9558, 0.719], ["Hf", 0.4886, 0.8067, 0.6693], ["O", 0.3179, 0.6325, 0.6898], ["O", 0.7533, 0.0268, 0.7835], ["O", 0.9951, 0.0288, 0.9611], ["Hf", 0.4527, 0.2206, 0.7173], ["Sc", 0.1432, 0.4947, 0.7716], ["Hf", 0.2517, 0.7194, 0.8272], ["O", 0.6662, 0.3221, 0.9584], ["O", 0.7147, 0.8802, 0.7409], ["O", 0.4767, 0.1483, 0.6802], ["O", 0.3049, 0.1417, 0.6365], ["O", 0.5703, 0.7046, 0.6917], ["O", 0.2207, 0.5649, 0.8521], ["O", 0.1221, 0.3219, 0.7972], ["O", 0.3648, 0.0167, 0.9074], ["Sc", 0.8154, 0.4547, 0.7276], ["Sc", 0.0235, 0.7119, 0.7702], ["O", 0.4763, 0.0145, 0.9599], ["O", 0.5233, 0.5124, 0.9623], ["Hf", 0.531, 0.0273, 0.8797], ["O", 0.5344, 0.2152, 0.8577], ["O", 0.5266, 0.1089, 0.7372], ["O", 0.8476, 0.9395, 0.9011], ["O", 0.9224, 0.8178, 0.7466], ["Sc", 0.0014, 0.671, 0.6606], ["O", 0.9843, 0.4784, 0.9575], ["Hf", 0.6594, 0.4633, 0.6662], ["Sc", 0.7409, 0.7467, 0.7139], ["Hf", 0.8486, 0.0031, 0.6622], ["Hf", 0.3624, 0.0062, 0.7713], ["O", 0.4899, 0.9077, 0.7633], ["O", 0.0646, 0.5629, 0.6876], ["O", 0.6613, 0.8516, 0.6411], ["O", 0.5475, 0.3609, 0.9105], ["O", 0.192, 0.3495, 0.6365], ["O", 0.6617, 0.3206, 0.6375], ["Hf", 0.6612, 0.5275, 0.9363], ["Sc", 0.3836, 0.5303, 0.7156], ["O", 0.9849, 0.0091, 0.6364], ["O", 0.7942, 0.1424, 0.6379], ["O", 0.303, 0.5898, 0.7982], ["O", 0.0813, 0.7495, 0.8464], ["O", 0.2884, 0.1182, 0.7461], ["O", 0.0262, 0.5158, 0.6363], ["Hf", 0.8369, 0.01, 0.9404], ["O", 0.3522, 0.6873, 0.961], ["O", 0.7866, 0.5924, 0.6996], ["O", 0.3627, 0.8703, 0.6899], ["O", 0.0492, 0.5773, 0.8015], ["O", 0.528, 0.5927, 0.7464], ["O", 0.6535, 0.7121, 0.7904], ["O", 0.269, 0.1043, 0.8026], ["O", 0.8522, 0.2374, 0.7353], ["Hf", 0.1747, 0.502, 0.6598], ["O", 0.0492, 0.2388, 0.857], ["O", 0.6869, 0.6599, 0.9068], ["O", 0.2117, 0.3741, 0.6899], ["O", 0.8972, 0.9203, 0.8485], ["O", 0.0452, 0.1055, 0.7389], ["O", 0.4891, 0.4465, 0.6404], ["Hf", 0.8286, 0.3038, 0.9332], ["O", 0.3408, 0.6632, 0.6381], ["Hf", 0.8601, 0.5486, 0.8215], ["Hf", 0.202, 0.3911, 0.8366], ["Hf", 0.4758, 0.1821, 0.9352], ["O", 0.6563, 0.0075, 0.6916], ["O", 0.3544, 0.3516, 0.841], ["Hf", 0.607, 0.4996, 0.7735], ["O", 0.7746, 0.5864, 0.8584], ["O", 0.8125, 0.6192, 0.6407], ["O", 0.9992, 0.7861, 0.9035], ["O", 0.9026, 0.9081, 0.6938], ["O", 0.1664, 0.8041, 0.9604], ["O", 0.2031, 0.3755, 0.7451], ["O", 0.3562, 0.8857, 0.8575], ["Hf", 0.8795, 0.0805, 0.87], ["Hf", 0.1922, 0.2108, 0.7746], ["O", 0.608, 0.3826, 0.7398], ["Hf", 0.6573, 0.1647, 0.6643], ["Hf", 0.2082, 0.7132, 0.7144], ["O", 0.685, 0.8607, 0.9611], ["O", 0.8489, 0.648, 0.9592], ["O", 0.194, 0.7224, 0.9105], ["O", 0.525, 0.8958, 0.9079]]}, "structure_after_r2scan": {"lattice_angstrom": [[9.567, 5.524, 0.0], [-9.567, 5.524, 0.0], [0.0, 0.0, 46.838]], "sites_fractional": [["Ga", 0.0002, 0.4989, 0.5978], ["Ga", 0.164, 0.8294, 0.5984], ["Ga", 0.9975, 0.9988, 0.5984], ["Ga", 0.1659, 0.3306, 0.5975], ["Ga", 0.334, 0.6665, 0.598], ["Ga", 0.3296, 0.1619, 0.5978], ["Ga", 0.4959, 0.4924, 0.601], ["Ga", 0.6647, 0.8345, 0.6012], ["Ga", 0.4977, 0.9972, 0.6004], ["Ga", 0.6646, 0.3307, 0.5982], ["Ga", 0.8284, 0.6606, 0.6004], ["Ga", 0.8277, 0.1628, 0.5996], ["N", 0.1675, 0.6653, 0.5844], ["N", 0.332, 0.9962, 0.5854], ["N", 0.1643, 0.1643, 0.5844], ["N", 0.3348, 0.4991, 0.5854], ["N", 0.5001, 0.8335, 0.5858], ["N", 0.4977, 0.33, 0.5851], ["N", 0.6624, 0.6641, 0.5878], ["N", 0.8289, 0.9975, 0.5852], ["N", 0.6623, 0.1634, 0.5853], ["N", 0.8321, 0.4978, 0.5852], ["N", 0.9946, 0.8285, 0.586], ["N", 0.9968, 0.329, 0.5858], ["Ga", 0.1672, 0.6668, 0.5432], ["Ga", 0.3338, 0.9995, 0.5438], ["Ga", 0.1662, 0.1662, 0.5432], ["Ga", 0.3343, 0.5002, 0.5437], ["Ga", 0.5007, 0.834, 0.544], ["Ga", 0.4997, 0.3333, 0.5437], ["Ga", 0.666, 0.6666, 0.5449], ["Ga", 0.8323, 0.9996, 0.5439], ["Ga", 0.6658, 0.1659, 0.5438], ["Ga", 0.8332, 0.5001, 0.5436], ["Ga", 0.9989, 0.8324, 0.5441], ["Ga", 0.9991, 0.3323, 0.5438], ["N", 0.0, 0.5, 0.5299], ["N", 0.1667, 0.8333, 0.5299], ["N", 0.0, 0.0, 0.5299], ["N", 0.1667, 0.3333, 0.5299], ["N", 0.3333, 0.6667, 0.5299], ["N", 0.3333, 0.1667, 0.5299], ["N", 0.5, 0.5, 0.5299], ["N", 0.6667, 0.8333, 0.5299], ["N", 0.5, 0.0, 0.5299], ["N", 0.6667, 0.3333, 0.5299], ["N", 0.8333, 0.6667, 0.5299], ["N", 0.8333, 0.1667, 0.5299], ["Ga", 0.0, 0.5, 0.4881], ["Ga", 0.1667, 0.8333, 0.4881], ["Ga", 0.0, 0.0, 0.4881], ["Ga", 0.1667, 0.3333, 0.4881], ["Ga", 0.3333, 0.6667, 0.4881], ["Ga", 0.3333, 0.1667, 0.4881], ["Ga", 0.5, 0.5, 0.4881], ["Ga", 0.6667, 0.8333, 0.4881], ["Ga", 0.5, 0.0, 0.4881], ["Ga", 0.6667, 0.3333, 0.4881], ["Ga", 0.8333, 0.6667, 0.4881], ["Ga", 0.8333, 0.1667, 0.4881], ["N", 0.1667, 0.6667, 0.4745], ["N", 0.3333, 1.0, 0.4745], ["N", 0.1667, 0.1667, 0.4745], ["N", 0.3333, 0.5, 0.4745], ["N", 0.5, 0.8333, 0.4745], ["N", 0.5, 0.3333, 0.4745], ["N", 0.6667, 0.6667, 0.4745], ["N", 0.8333, 1.0, 0.4745], ["N", 0.6667, 0.1667, 0.4745], ["N", 0.8333, 0.5, 0.4745], ["N", 0.0, 0.8333, 0.4745], ["N", 1.0, 0.3333, 0.4745], ["Ga", 0.1667, 0.6667, 0.4327], ["Ga", 0.3333, 1.0, 0.4327], ["Ga", 0.1667, 0.1667, 0.4327], ["Ga", 0.3333, 0.5, 0.4327], ["Ga", 0.5, 0.8333, 0.4327], ["Ga", 0.5, 0.3333, 0.4327], ["Ga", 0.6667, 0.6667, 0.4327], ["Ga", 0.8333, 1.0, 0.4327], ["Ga", 0.6667, 0.1667, 0.4327], ["Ga", 0.8333, 0.5, 0.4327], ["Ga", 0.0, 0.8333, 0.4327], ["Ga", 1.0, 0.3333, 0.4327], ["N", 0.0, 0.5, 0.419], ["N", 0.1667, 0.8333, 0.419], ["N", 0.0, 0.0, 0.419], ["N", 0.1667, 0.3333, 0.419], ["N", 0.3333, 0.6667, 0.419], ["N", 0.3333, 0.1667, 0.419], ["N", 0.5, 0.5, 0.419], ["N", 0.6667, 0.8333, 0.419], ["N", 0.5, 0.0, 0.419], ["N", 0.6667, 0.3333, 0.419], ["N", 0.8333, 0.6667, 0.419], ["N", 0.8333, 0.1667, 0.419], ["Ga", 0.0, 0.5, 0.3772], ["Ga", 0.1667, 0.8333, 0.3772], ["Ga", 0.0, 0.0, 0.3772], ["Ga", 0.1667, 0.3333, 0.3772], ["Ga", 0.3333, 0.6667, 0.3772], ["Ga", 0.3333, 0.1667, 0.3772], ["Ga", 0.5, 0.5, 0.3772], ["Ga", 0.6667, 0.8333, 0.3772], ["Ga", 0.5, 0.0, 0.3772], ["Ga", 0.6667, 0.3333, 0.3772], ["Ga", 0.8333, 0.6667, 0.3772], ["Ga", 0.8333, 0.1667, 0.3772], ["N", 0.1667, 0.6667, 0.3636], ["N", 0.3333, 1.0, 0.3636], ["N", 0.1667, 0.1667, 0.3636], ["N", 0.3333, 0.5, 0.3636], ["N", 0.5, 0.8333, 0.3636], ["N", 0.5, 0.3333, 0.3636], ["N", 0.6667, 0.6667, 0.3636], ["N", 0.8333, 1.0, 0.3636], ["N", 0.6667, 0.1667, 0.3636], ["N", 0.8333, 0.5, 0.3636], ["N", 0.0, 0.8333, 0.3636], ["N", 1.0, 0.3333, 0.3636], ["H", 0.3333, 1.0, 0.3418], ["H", 0.1667, 0.1667, 0.3418], ["H", 0.3333, 0.5, 0.3418], ["H", 0.5, 0.8333, 0.3418], ["H", 0.6667, 0.6667, 0.3418], ["H", 0.6667, 0.1667, 0.3418], ["H", 0.8333, 0.5, 0.3418], ["H", 0.0, 0.8333, 0.3418], ["H", 1.0, 0.3333, 0.3418], ["Ga", 0.0031, 0.5024, 0.9981], ["Ga", 0.1702, 0.8358, 0.9994], ["Ga", 0.001, 0.0044, 0.9992], ["Ga", 0.1698, 0.3353, 0.0065], ["Ga", 0.3381, 0.6728, 0.999], ["Ga", 0.3371, 0.171, 0.9994], ["Ga", 0.5061, 0.504, 0.0], ["Ga", 0.6688, 0.8375, 0.9991], ["Ga", 0.501, 0.005, 0.9993], ["Ga", 0.669, 0.3358, 0.9992], ["Ga", 0.8385, 0.6708, 0.999], ["Ga", 0.8315, 0.1663, 0.0021], ["N", 0.1676, 0.6661, 0.0132], ["N", 0.3336, 0.0028, 0.0136], ["N", 0.1699, 0.1687, 0.0139], ["N", 0.3372, 0.5041, 0.0131], ["N", 0.5032, 0.8393, 0.0136], ["N", 0.5042, 0.3365, 0.0139], ["N", 0.6729, 0.6726, 0.0134], ["N", 0.836, 0.0034, 0.0147], ["N", 0.6666, 0.1699, 0.014], ["N", 0.8369, 0.5018, 0.0128], ["N", 0.0035, 0.8381, 0.0127], ["N", 0.0022, 0.3365, 0.0133], ["Ga", 0.1667, 0.6665, 0.0548], ["Ga", 0.3334, 0.0, 0.055], ["Ga", 0.167, 0.1648, 0.0559], ["Ga", 0.3359, 0.5027, 0.0557], ["Ga", 0.5011, 0.8349, 0.0549], ["Ga", 0.5009, 0.3336, 0.0551], ["Ga", 0.6685, 0.6684, 0.0549], ["Ga", 0.8333, 0.9995, 0.0555], ["Ga", 0.6654, 0.1668, 0.0554], ["Ga", 0.8335, 0.5002, 0.0547], ["Ga", 0.0003, 0.8337, 0.0547], ["Ga", 0.9989, 0.3343, 0.056], ["N", 0.0, 0.5, 0.0691], ["N", 0.1667, 0.8333, 0.0691], ["N", 0.0, 0.0, 0.0691], ["N", 0.1667, 0.3333, 0.0691], ["N", 0.3333, 0.6667, 0.0691], ["N", 0.3333, 0.1667, 0.0691], ["N", 0.5, 0.5, 0.0691], ["N", 0.6667, 0.8333, 0.0691], ["N", 0.5, 0.0, 0.0691], ["N", 0.6667, 0.3333, 0.0691], ["N", 0.8333, 0.6667, 0.0691], ["N", 0.8333, 0.1667, 0.0691], ["Ga", 0.0, 0.5, 0.1109], ["Ga", 0.1667, 0.8333, 0.1109], ["Ga", 0.0, 0.0, 0.1109], ["Ga", 0.1667, 0.3333, 0.1109], ["Ga", 0.3333, 0.6667, 0.1109], ["Ga", 0.3333, 0.1667, 0.1109], ["Ga", 0.5, 0.5, 0.1109], ["Ga", 0.6667, 0.8333, 0.1109], ["Ga", 0.5, 0.0, 0.1109], ["Ga", 0.6667, 0.3333, 0.1109], ["Ga", 0.8333, 0.6667, 0.1109], ["Ga", 0.8333, 0.1667, 0.1109], ["N", 0.1667, 0.6667, 0.1246], ["N", 0.3333, 1.0, 0.1246], ["N", 0.1667, 0.1667, 0.1246], ["N", 0.3333, 0.5, 0.1246], ["N", 0.5, 0.8333, 0.1246], ["N", 0.5, 0.3333, 0.1246], ["N", 0.6667, 0.6667, 0.1246], ["N", 0.8333, 1.0, 0.1246], ["N", 0.6667, 0.1667, 0.1246], ["N", 0.8333, 0.5, 0.1246], ["N", 0.0, 0.8333, 0.1246], ["N", 1.0, 0.3333, 0.1246], ["Ga", 0.1667, 0.6667, 0.1664], ["Ga", 0.3333, 1.0, 0.1664], ["Ga", 0.1667, 0.1667, 0.1664], ["Ga", 0.3333, 0.5, 0.1664], ["Ga", 0.5, 0.8333, 0.1664], ["Ga", 0.5, 0.3333, 0.1664], ["Ga", 0.6667, 0.6667, 0.1664], ["Ga", 0.8333, 1.0, 0.1664], ["Ga", 0.6667, 0.1667, 0.1664], ["Ga", 0.8333, 0.5, 0.1664], ["Ga", 0.0, 0.8333, 0.1664], ["Ga", 1.0, 0.3333, 0.1664], ["N", 0.0, 0.5, 0.18], ["N", 0.1667, 0.8333, 0.18], ["N", 0.0, 0.0, 0.18], ["N", 0.1667, 0.3333, 0.18], ["N", 0.3333, 0.6667, 0.18], ["N", 0.3333, 0.1667, 0.18], ["N", 0.5, 0.5, 0.18], ["N", 0.6667, 0.8333, 0.18], ["N", 0.5, 0.0, 0.18], ["N", 0.6667, 0.3333, 0.18], ["N", 0.8333, 0.6667, 0.18], ["N", 0.8333, 0.1667, 0.18], ["Ga", 0.0, 0.5, 0.2218], ["Ga", 0.1667, 0.8333, 0.2218], ["Ga", 0.0, 0.0, 0.2218], ["Ga", 0.1667, 0.3333, 0.2218], ["Ga", 0.3333, 0.6667, 0.2218], ["Ga", 0.3333, 0.1667, 0.2218], ["Ga", 0.5, 0.5, 0.2218], ["Ga", 0.6667, 0.8333, 0.2218], ["Ga", 0.5, 0.0, 0.2218], ["Ga", 0.6667, 0.3333, 0.2218], ["Ga", 0.8333, 0.6667, 0.2218], ["Ga", 0.8333, 0.1667, 0.2218], ["N", 0.1667, 0.6667, 0.2355], ["N", 0.3333, 1.0, 0.2355], ["N", 0.1667, 0.1667, 0.2355], ["N", 0.3333, 0.5, 0.2355], ["N", 0.5, 0.8333, 0.2355], ["N", 0.5, 0.3333, 0.2355], ["N", 0.6667, 0.6667, 0.2355], ["N", 0.8333, 1.0, 0.2355], ["N", 0.6667, 0.1667, 0.2355], ["N", 0.8333, 0.5, 0.2355], ["N", 0.0, 0.8333, 0.2355], ["N", 1.0, 0.3333, 0.2355], ["H", 0.3333, 1.0, 0.2572], ["H", 0.1667, 0.1667, 0.2572], ["H", 0.3333, 0.5, 0.2572], ["H", 0.5, 0.8333, 0.2572], ["H", 0.6667, 0.6667, 0.2572], ["H", 0.6667, 0.1667, 0.2572], ["H", 0.8333, 0.5, 0.2572], ["H", 0.0, 0.8333, 0.2572], ["H", 1.0, 0.3333, 0.2572], ["O", 0.8434, 0.4063, 0.8467], ["Hf", 0.3805, 0.8434, 0.9358], ["Sc", 0.2898, 0.9829, 0.6647], ["O", 0.8263, 0.5531, 0.7724], ["Hf", 0.8511, 0.7824, 0.8807], ["O", 0.1943, 0.034, 0.8605], ["O", 0.9591, 0.1883, 0.6825], ["O", 0.0322, 0.0451, 0.7935], ["O", 0.4709, 0.3995, 0.6932], ["O", 0.1554, 0.823, 0.6374], ["O", 0.4201, 0.3644, 0.784], ["O", 0.6502, 0.4442, 0.8137], ["O", 0.8263, 0.1764, 0.9628], ["Hf", 0.8415, 0.9011, 0.7776], ["Hf", 0.2039, 0.8848, 0.8812], ["O", 0.7086, 0.0656, 0.8536], ["Hf", 0.3058, 0.2921, 0.6628], ["O", 0.6677, 0.2163, 0.9059], ["Hf", 0.7126, 0.3995, 0.8763], ["Sc", 0.6289, 0.0378, 0.8116], ["O", 0.4842, 0.8402, 0.8138], ["Hf", 0.0274, 0.6711, 0.9347], ["O", 0.3521, 0.192, 0.961], ["O", 0.3202, 0.6619, 0.7442], ["O", 0.2302, 0.1195, 0.6913], ["O", 0.0436, 0.5804, 0.743], ["O", 0.8515, 0.4922, 0.912], ["Hf", 0.4587, 0.2728, 0.8233], ["O", 0.2257, 0.8667, 0.7968], ["O", 0.9365, 0.7745, 0.8043], ["Hf", 0.1005, 0.9503, 0.8237], ["Hf", 0.6818, 0.0536, 0.7386], ["Hf", 0.0384, 0.2652, 0.7189], ["O", 0.1067, 0.828, 0.6911], ["O", 0.1973, 0.8712, 0.7419], ["O", 0.8964, 0.1982, 0.9093], ["O", 0.4923, 0.9934, 0.6408], ["O", 0.716, 0.342, 0.6917], ["O", 0.5216, 0.1334, 0.8], ["Hf", 0.487, 0.7395, 0.7754], ["Hf", 0.0854, 0.9622, 0.718], ["Hf", 0.4881, 0.812, 0.669], ["O", 0.3191, 0.6405, 0.69], ["O", 0.7635, 0.0419, 0.783], ["O", 0.9974, 0.035, 0.9612], ["Hf", 0.4688, 0.2363, 0.7176], ["Sc", 0.1536, 0.5081, 0.7722], ["Hf", 0.2665, 0.7359, 0.827], ["O", 0.6739, 0.3312, 0.9586], ["O", 0.7203, 0.8898, 0.7411], ["O", 0.4721, 0.153, 0.6799], ["O", 0.3044, 0.1469, 0.6367], ["O", 0.5718, 0.7122, 0.692], ["O", 0.2333, 0.5824, 0.8523], ["O", 0.1375, 0.337, 0.798], ["O", 0.3774, 0.027, 0.9075], ["Sc", 0.8221, 0.4648, 0.7281], ["Sc", 0.0348, 0.7277, 0.7705], ["O", 0.4863, 0.0243, 0.96], ["O", 0.5326, 0.5178, 0.9622], ["Hf", 0.5446, 0.0407, 0.8797], ["O", 0.5472, 0.2276, 0.8576], ["O", 0.5405, 0.1247, 0.7372], ["O", 0.8584, 0.953, 0.901], ["O", 0.9258, 0.8248, 0.7469], ["Sc", 0.9993, 0.6736, 0.6613], ["O", 0.9935, 0.489, 0.9575], ["Hf", 0.6596, 0.4695, 0.6662], ["Sc", 0.7386, 0.7484, 0.7148], ["Hf", 0.8476, 0.0075, 0.6627], ["Hf", 0.3722, 0.0209, 0.7707], ["O", 0.4978, 0.9207, 0.7625], ["O", 0.0658, 0.5678, 0.6882], ["O", 0.6604, 0.8557, 0.641], ["O", 0.5573, 0.372, 0.9104], ["O", 0.1919, 0.3533, 0.637], ["O", 0.6647, 0.3265, 0.6379], ["Hf", 0.6717, 0.5385, 0.9359], ["Sc", 0.3876, 0.5407, 0.7162], ["O", 0.9808, 0.0097, 0.6366], ["O", 0.7948, 0.1475, 0.6386], ["O", 0.316, 0.6048, 0.7982], ["O", 0.0973, 0.7669, 0.8465], ["O", 0.3059, 0.1404, 0.7463], ["O", 0.0268, 0.5193, 0.6366], ["Hf", 0.8414, 0.0189, 0.9401], ["O", 0.3594, 0.6976, 0.961], ["O", 0.794, 0.5999, 0.6987], ["O", 0.3651, 0.8786, 0.6897], ["O", 0.0618, 0.5921, 0.8018], ["O", 0.539, 0.6051, 0.7462], ["O", 0.6642, 0.7265, 0.7905], ["O", 0.2781, 0.1179, 0.8028], ["O", 0.8597, 0.2515, 0.735], ["Hf", 0.1762, 0.508, 0.6601], ["O", 0.0645, 0.2556, 0.8573], ["O", 0.6988, 0.6739, 0.9071], ["O", 0.2156, 0.3834, 0.6904], ["O", 0.9149, 0.937, 0.8488], ["O", 0.05, 0.1149, 0.7392], ["O", 0.4897, 0.4508, 0.6405], ["Hf", 0.8389, 0.3151, 0.9331], ["O", 0.3415, 0.6675, 0.638], ["Hf", 0.8705, 0.5612, 0.8209], ["Hf", 0.2185, 0.4095, 0.8372], ["Hf", 0.4855, 0.1937, 0.935], ["O", 0.6601, 0.0151, 0.6916], ["O", 0.3694, 0.3681, 0.8422], ["Hf", 0.6169, 0.514, 0.7746], ["O", 0.7888, 0.6006, 0.8586], ["O", 0.8131, 0.6229, 0.6404], ["O", 0.0101, 0.7984, 0.9033], ["O", 0.9011, 0.9108, 0.6943], ["O", 0.1733, 0.8139, 0.9606], ["O", 0.2114, 0.3865, 0.7455], ["O", 0.371, 0.9, 0.8575], ["Hf", 0.8945, 0.0965, 0.87], ["Hf", 0.2026, 0.2238, 0.7747], ["O", 0.6195, 0.3991, 0.7408], ["Hf", 0.6531, 0.1681, 0.6645], ["Hf", 0.2113, 0.7229, 0.7145], ["O", 0.6903, 0.8697, 0.9611], ["O", 0.858, 0.6579, 0.9593], ["O", 0.2053, 0.7351, 0.9107], ["O", 0.5395, 0.9093, 0.9081]]}, "definitions": "The barrier for holes is the channel's valence edge less the insulator's, and that for electrons is the insulator's conduction edge less the channel's. By our own rule, the glass's valence edge passes over one filled level for every 20 anions, which in oxides usually puts it 0.2 to 0.7 eV under the highest, and with nitrogen can put it further. Its conduction edge passes over up to as many empty levels that are spread over fewer than ten atoms.", "run_times": ["r²SCAN and HSE06 on the channel's crystal (4 atoms): 11 s on 16 vCPUs (Intel Xeon).", "melt, quench and vibrations of the glass with PET-MAD, 6 runs (87 atoms): 2,039 to 2,196 s each on 4 vCPUs (AMD EPYC).", "r²SCAN relaxation of the glass in the DFT code, 6 runs (87 atoms): 123 to 295 s each on 16 vCPUs (AMD EPYC, Intel Xeon).", "levels of the glass in the DFT code, once with HSE06 and twice with dielectric-dependent PBE0, 6 runs (87 atoms): 292 to 955 s each on 16 vCPUs (AMD EPYC, Intel Xeon).", "melt and quench of the insulator on the channel with PET-MAD, 10 runs (293 atoms): 838 to 5,181 s each on 16 vCPUs (AMD EPYC, Intel Xeon).", "r²SCAN relaxation of the stack in the DFT code, 10 runs (383 atoms): 419 to 1,387 s each on 16 vCPUs (AMD EPYC, Intel Xeon)."]}